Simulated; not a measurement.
{"formula": "Bi2CdO6", "space_group": "P321", "property": "relaxed structure and formation energy", "method": {"name": "r²SCAN", "program": "dft", "known_error": "On oxides and halides in our tests, it missed measured formation enthalpies by 0.07 eV per atom and volumes by 1% on average. Its competing phases and elements may have used any of our builds. Put on one zero, their energies agreed within 0.13 meV per atom in nine of ten, but about one magnetic run in fifty ended in another state."}, "notes": ["A learned potential took the relaxation's first steps, and DFT finished it. No distortion of lower symmetry was looked for, except any that an order of spins or orbitals brings, so the crystal may be unstable against one.", "The values with spin–orbit coupling rest on a further run, with no atom moved. All the others leave it out. In our tests on four compounds of Pb, formation energies lay 0.12 eV per atom below measured enthalpies on average without the coupling, and 0.03 below with it.", "The hull is built from a list of measured and predicted phases of these elements, in the same method. Most of those were relaxed by a learned potential and then loosely by DFT, which in a few left the potential's cell as it was.", "Without spin–orbit coupling, which lowers free atoms of Tl, Pb, Bi and Po, the cohesive energy is too high.", "A label such as Bi1 counts that element's sites, in the structure's order.", "The formation energy is relative to rhombohedral Bi, hcp Cd and O₂ molecules.", "The gap of an oxide of Zn, Cd, In or tetravalent Sn in r²SCAN is often half the real one."], "caution": "Some of these results are doubtful; see the notes after them.", "values": {"formation_energy_eV_per_atom": -0.988, "energy_above_hull_meV_per_atom": 37, "cohesive_energy_eV_per_atom": 3.51, "band_gap_eV": 0.17, "gap_is_direct": false, "least_direct_gap_eV": 0.21, "density_g_per_cm3": 8.32, "volume_Å3_per_atom": 13.9, "magnetic_order": "none", "formation_energy_with_spin_orbit_eV_per_atom": -0.883, "band_gap_with_spin_orbit_eV": 0.19, "least_direct_gap_with_spin_orbit_eV": 0.23, "dimensions_of_bonding": 3, "is_polar": false, "nearest_neighbours_Å": {"Bi–O": 2.1, "Cd–O": 2.24}, "neighbours": {"Bi1 and Bi2": "6 O at 2.10 to 2.12 Å [BiO₆ octahedron, angles 80 to 94°]", "Bi3": "6 O (2 at 2.10, 2 at 2.12 and 2 at 2.15 Å) [BiO₆ octahedron, angles 79 to 99°]", "Cd": "6 O (2 at 2.24, 2 at 2.31 and 2 at 2.38 Å) [CdO₆ octahedron, angles 73 to 97°]", "O1": "2 Bi at 2.10 Å (127° apart) and 1 Cd at 2.38 Å", "O2 and O3": "2 Bi at 2.10 to 2.15 Å and 1 Cd at 2.24 to 2.31 Å"}, "shortest_distances_of_other_pairs_Å": {"Bi–Bi": 3.27, "Bi–Cd": 3.45}, "lowest_mixture_of_other_formulas": [{"formula": "BiO2", "space_group": "C2/c", "share_of_atoms": 0.5, "formation_energy_eV_per_atom": -1.1, "structure_is_from": "the Materials Project"}, {"formula": "Bi2Cd4O9", "space_group": "P-3c1", "share_of_atoms": 0.417, "formation_energy_eV_per_atom": -1.134, "structure_is_from": "Alexandria"}, {"formula": "O2", "space_group": "C2/m", "share_of_atoms": 0.083, "formation_energy_eV_per_atom": -0.028, "structure_is_from": "the Materials Project"}], "energy_above_that_mixture_meV_per_atom": 37}, "measured": ["Measured: volume 13.93 Å³/atom (diffraction)."], "structure": {"cell": {"a": 9.336, "c": 4.971}, "sites": [["Bi", "1a", 0, 0, 0], ["Bi", "2d", "1/3", "2/3", 0.4946], ["Bi", "3f", 0.3017, 0, 0.5], ["Cd", "3e", 0.6307, 0, 0], ["O", "6g", 0.0978, 0.8841, 0.2384], ["O", "6g", 0.1177, 0.5258, 0.2689], ["O", "6g", 0.2196, 0.4451, 0.7244]], "relaxed_in": "r²SCAN", "before_relaxation": {"source": "a calculated one from the Materials Cloud three-dimensional crystals database, as copied in the data set Massive Atomic Diversity", "space_group": "P321", "cell": {"a": 9.35, "c": 4.948}, "sites": [["Bi", "1a", 0, 0, 0], ["Bi", "2d", "1/3", "2/3", 0.4958], ["Bi", "3f", 0.3014, 0, 0.5], ["Cd", "3e", 0.6311, 0, 0], ["O", "6g", 0.0955, 0.881, 0.2394], ["O", "6g", 0.1175, 0.5258, 0.2665], ["O", "6g", 0.2196, 0.4451, 0.7284]]}}, "notes_on_the_results": {"notes": ["With a gap as narrow as this crystal's, r²SCAN can put the wrong valley lowest, as it does in Ge.", "Through its 6 O, Bi1 shares edges with 3 Cd, and corners with 6 Bi (Bi–O–Bi 127°). Through its 6 O, Bi2 shares edges with 3 Bi, and corners with 6 Cd. Through its 6 O, Bi3 shares edges with 2 Bi, and corners with 2 Bi (Bi–O–Bi 127°) and 6 Cd. Through its 6 O, Cd shares an edge with 1 Bi, and corners with 10 Bi.", "Another structure of this formula, one built by analogy in space group P4_2/mnm, lies 8 meV per atom above the crystal.", "The relaxed crystal is itself among the listed phases, and the Materials Project or the COD lists a sample in its space group.", "No moments survive from a start with parallel spins.", "The band gap is indirect, from a point near k = (0, 0, 0.12) to Γ. At their nearest, the two edges' k-points lie 0.16 Å⁻¹ apart. The least direct gap lies at Γ. Here k is in the reciprocal axes of the conventional cell.", "Spin–orbit coupling changes the gap by at most a third, and on average narrows the direct gaps by under a third of the least one, so the bands are taken not to be inverted by it."]}, "run_times": {"relaxation_and_ground_state": ["The learned potential PET-MAD, first guess at the structure, which DFT may not use (27 atoms): 20 s on 4 vCPUs (AMD EPYC).", "r²SCAN single point, 4 runs (27 atoms, 36 k-points): from 17 s (light settings) to 47 s (spin-polarised) on 4 vCPUs (AMD EPYC), summing to 1.9 min.", "r²SCAN single point (27 atoms, 128 k-points): 13 s on 16 vCPUs (AMD EPYC).", "r²SCAN relaxation (27 atoms, 72 k-points, 5 steps): 16 s on 16 vCPUs (AMD EPYC).", "r²SCAN single point with band energies, 2 runs (27 atoms, 84 k-points): 14 s (bands at 17 k-points) and 21 s (bands at 55 k-points) on 16 vCPUs (AMD EPYC).", "r²SCAN+SOC single point with band energies, 2 runs (27 atoms, 36 k-points): 35 s (with a search for the band edges over many further k-points) and 47 s (bands at 9 k-points) on 16 vCPUs (AMD EPYC).", "Together these used 48 vCPU-minutes."]}}